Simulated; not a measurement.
{"formula": "Sc2C", "space_group": "Cmcm", "property": "a calculation that gave no result", "of": {"calculation": "the spins' linear response", "settings": {"transition": "Curie", "functional": "r2SCAN"}}, "method": {"name": "the spins' linear response, for the crystal as relaxed in r²SCAN", "program": "dft"}, "caution": "The crystal's structure or ground state is in some doubt; see the notes after the results.", "structure": {"cell": {"a": 3.301, "b": 14.124, "c": 4.682}, "sites": [["Sc", "4c", 0, 0.0822, 0.25], ["Sc", "4c", 0, 0.2998, 0.25], ["C", "4c", 0, 0.6861, 0.25]], "relaxed_in": "r²SCAN", "starting_structure": "a calculated one from the Alexandria database"}, "ground_state": {"method": "r²SCAN", "program": "dft", "energy_above_hull_meV_per_atom": 90, "magnetic_order": "ferromagnetic", "kind_of_order_is_decided_in_this_method": false}, "notes_on_the_results": {"notes": ["The calculation in r²SCAN gave no ordering temperature. The response couldn't be completed, as happens where a moment dies on the finer mesh or the state is unstable, so there are no values.", "The remaining notes are on the crystal's structure and ground state.", "The crystal lies 90 meV per atom above another structure of this formula, one built by analogy with a form of Lu₂C, in space group R-3m.", "The magnetic order is undecided, since a rougher run with opposed spins, which are slight within the atomic spheres, ended near or below parallel spins and wasn't followed up. DFT often gives a metal weak moments that the real one lacks, so this one's may not be real."]}, "run_times": {"this_calculation": ["r²SCAN single point (6 atoms, 162 k-points, spin-polarised, light settings): 18 s on 4 vCPUs (Intel Xeon).", "r²SCAN single point with exchange couplings, stopped by an error (6 atoms, 972 k-points, spin-polarised): 69 s on 16 vCPUs (Intel Xeon).", "Together these used 20 vCPU-minutes."]}}